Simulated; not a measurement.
{"formula": "Sr2Au6SnSi", "space_group": "Pmmn", "property": "electric field gradients and quadrupole couplings", "method": {"name": "r²SCAN", "program": "dft", "known_error": "These runs use's own PAW data, which differ from the ground state's."}, "notes": ["The gradients are for atoms at rest. Vzz is the tensor's principal value of largest size. A coupling is the size of eQVzz/h, for the isotope's tabulated quadrupole moment Q (Stone, IAEA, INDC(NDS)-0833, 2021). A site's number counts its element's sites in the structure's order.", "Spin–orbit coupling is left out, which can move the gradients at and beside Au and Sn. In our tests it moved some heavy elements' by next to nothing, and Bi's in Bi₂Se₃ by over half."], "caution": "Some of these results are doubtful; see the notes after them.", "structure": {"origin_choice": 2, "cell": {"a": 7.017, "b": 9.274, "c": 7.271}, "sites": [["Sr", "4e", 0.25, 0.5207, 0.2276], ["Au", "4e", 0.25, 0.5042, 0.7155], ["Au", "4f", 0.0566, 0.25, 0.5466], ["Au", "4f", 0.5492, 0.25, 0.1184], ["Sn", "2a", 0.25, 0.25, 0.8978], ["Si", "2b", 0.25, 0.75, 0.5837]], "relaxed_in": "r²SCAN", "starting_structure": "a calculated one from the Alexandria database"}, "values": {"sites": {"Sr": {"Vzz_1e21_V_per_m2": -2.72, "asymmetry": 0.03, "isotope": "87Sr", "quadrupole_coupling_size_MHz": 20.0, "highest_NQR_line_MHz": 3.34}, "Au1": {"Vzz_1e21_V_per_m2": -31.6, "asymmetry": 0.56, "Vzz_axis": "at 16° to its shortest bond (to Si)", "isotope": "197Au", "quadrupole_coupling_size_MHz": 417, "highest_NQR_line_MHz": 219}, "Au2": {"Vzz_1e21_V_per_m2": -25.1, "asymmetry": 0.19, "Vzz_axis": "towards a neighbouring Si", "isotope": "197Au", "quadrupole_coupling_size_MHz": 332, "highest_NQR_line_MHz": 167}, "Au3": {"Vzz_1e21_V_per_m2": -25.3, "asymmetry": 0.3, "Vzz_axis": "towards a neighbouring Sn", "isotope": "197Au", "quadrupole_coupling_size_MHz": 335, "highest_NQR_line_MHz": 170}, "Sn": {"Vzz_1e21_V_per_m2": -5.0, "asymmetry": 0.56}, "Si": {"Vzz_1e21_V_per_m2": -1.06, "asymmetry": 0.8}}}, "ground_state": {"method": "r²SCAN", "program": "dft", "energy_above_hull_meV_per_atom": 44, "magnetic_order": "none"}, "notes_on_the_results": {"notes": ["By Löwdin's projections in the DFT code, Au1's d orbitals hold 9.69 electrons, and dxy + dx²−y² − (dxz + dyz)/2 − dz² is +0.11, with z along the axis of Vzz; Au2's d orbitals hold 9.67 electrons, and dxy + dx²−y² − (dxz + dyz)/2 − dz² is +0.11, with z along the axis of Vzz; Au3's d orbitals hold 9.69 electrons, and dxy + dx²−y² − (dxz + dyz)/2 − dz² is +0.09, with z along the axis of Vzz. These counts move charge from anions to cations, so they compare only between sites with like neighbours, and to about 0.03 electron. A positive imbalance makes Vzz more positive, but uneven p orbitals, which aren't counted, often outweigh it.", "The gradient at Au1, Au2 and Au3 is less sure than the known error says. Those of linear gold(I) were 11 to 38% too small, and those of square-planar gold(III) up to 1.9 mm/s off, most of all where the measured one is near zero.", "At Sr, Sn and Si, a coarser mesh of k-points may change the gradient by up to a quarter, or by 0.04 × 10²¹ V/m² where it is small."]}, "run_times": {"this_property": ["r²SCAN single point with electric field gradients (20 atoms, 420 k-points): 62 s on 16 vCPUs (Intel Xeon).", "r²SCAN single point with electric field gradients on a coarser k-mesh as a check (20 atoms, 200 k-points): 2.0 min on 4 vCPUs (Intel Xeon).", "r²SCAN single point (20 atoms, 200 k-points): 49 s on 16 vCPUs (Intel Xeon).", "Together these used 38 vCPU-minutes."]}}